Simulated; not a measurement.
{"formula": "RbKH2Cl4", "space_group": "I422", "property": "band gap", "method": {"name": "HSE06, without phonons or spin–orbit coupling, but for the values that name the coupling", "program": "dft"}, "structure": {"cell": {"a": 7.017, "c": 8.114}, "sites": [["Rb", "2a", 0, 0, 0], ["K", "2b", 0, 0, 0.5], ["H", "4d", 0, 0.5, 0.25], ["Cl", "8j", 0.1568, 0.6568, 0.25]], "relaxed_in": "r²SCAN", "starting_structure": "a calculated one from the Open Quantum Materials Database"}, "values": {"band_gap_eV": 6.77, "gap_type": "direct", "valence_top_at": "Γ", "conduction_bottom_at": "Γ", "least_direct_gap_eV": 6.77, "band_gap_with_spin_orbit_eV": 6.74}, "ground_state": {"method": "r²SCAN", "program": "dft", "energy_above_hull_meV_per_atom": 4, "band_gap_eV": 6.18, "magnetic_order": "none"}, "notes_on_the_results": {"notes": ["The gap with spin–orbit coupling is HSE06's, less the 0.03 eV that the coupling takes from the gap in r²SCAN on this structure."], "on_the_method": {"known_error": "In our tests on 19 halides to which it gave over 6 eV, HSE06 was 2 eV narrower than the measured gap on average."}}, "run_times": {"this_property": ["HSE06 single point with band energies (8 atoms, 3×3×3 k-mesh, bands at 5 k-points): 7 s on 16 vCPUs (AMD EPYC).", "r²SCAN+SOC single point with band energies (8 atoms, 75 k-points, with a search for the band edges over many further k-points): 19 s on 16 vCPUs (AMD EPYC).", "Together these used 6.9 vCPU-minutes.", "Of these, the runs added for a study of the band edges with spin–orbit coupling (methods run: r²SCAN+SOC) used 5.1 vCPU-minutes.", "A calculation may also rest on runs that weren't added for it."]}}